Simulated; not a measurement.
{"formula": "LaVI5O16", "space_group": "P2_1/c", "property": "a calculation that gave no result", "of": "the gap and the moments in HISS, a hybrid with two range separations", "method": {"name": "a middle-range hybrid, starting from the crystal as relaxed in r²SCAN", "program": "dft", "in_general": "HISS has exact exchange only at middle range (Lucero et al., 2012). Spin–orbit coupling and zero-point motion are left out. Allowing for those, in our tests it usually beat HSE06 in main-group semiconductors above 1.5 eV (tetrahedral ones mostly within 0.3), copper and silver halides, and wide-gap ionic crystals, though there it stays too narrow. Narrower gaps were too wide, and transition-metal oxides' by up to 3 eV. The DFT code gives the levels and the moments, and our own scripts find the band edges among them."}, "notes": ["Its times may leave out other runs that it had begun."], "structure": {"cell": {"a": 7.521, "b": 18.117, "c": 12.679, "beta": 124.25}, "sites": [["La", "4e", 0.0128, 0.2343, 0.2591], ["V", "4e", 0.4965, 0.5009, 0.7688], ["I", "4e", 0.0238, 0.5052, 0.2424], ["I", "4e", 0.1272, 0.6296, 0.5519], ["I", "4e", 0.3176, 0.3254, 0.1004], ["I", "4e", 0.345, 0.6634, 0.0675], ["I", "4e", 0.4631, 0.1235, 0.065], ["O", "4e", 0.0004, 0.0945, 0.2038], ["O", "4e", 0.0511, 0.1763, 0.4525], ["O", "4e", 0.1004, 0.0511, 0.8786], ["O", "4e", 0.1752, 0.6598, 0.8957], ["O", "4e", 0.2044, 0.6977, 0.4786], ["O", "4e", 0.2142, 0.6819, 0.6938], ["O", "4e", 0.2544, 0.194, 0.978], ["O", "4e", 0.2685, 0.2204, 0.7082], ["O", "4e", 0.2876, 0.0774, 0.6296], ["O", "4e", 0.3082, 0.5227, 0.2967], ["O", "4e", 0.319, 0.5639, 0.0853], ["O", "4e", 0.3134, 0.5158, 0.7976], ["O", "4e", 0.3525, 0.0879, 0.1526], ["O", "4e", 0.347, 0.686, 0.3112], ["O", "4e", 0.3636, 0.5709, 0.6148], ["O", "4e", 0.3943, 0.1673, 0.41]], "relaxed_in": "r²SCAN", "starting_structure": "a measured one from the Crystallography Open Database"}, "notes_on_the_results": {"notes": ["The run of HISS didn't finish."]}, "run_times": {"this_calculation": ["HISS single point with band energies, unfinished, 2 runs (92 atoms, 4 k-points, bands at 1 k-point, spin-polarised): 20 h each on 32 vCPUs (Intel Xeon).", "PBEsol+U single point, 2 runs (92 atoms, 4 k-points, spin-polarised): 31 to 57 s each on 16 vCPUs (Intel Xeon).", "PBEsol+U search for the lowest filling of the orbitals (92 atoms, 4 k-points, spin-polarised, light settings): 3.4 min on 16 vCPUs (Intel Xeon).", "Together these used 1281 vCPU-hours."]}}